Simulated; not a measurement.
{"formula": "BaCa2F6", "space_group": "C2/m", "property": "dielectric response", "method": {"name": "r²SCAN perturbation theory, at 0 K", "program": "dft", "known_error": "In our tests against measurements, in r²SCAN, electronic permittivities of main-group and closed-shell compounds were typically 4% too high (65 crystals), and static ones under 20 were 4% off (85, mostly measured at room temperature)."}, "notes": ["The indices and the reflectance, at normal incidence, hold well below the gap and above the vibrations, and the polarisability is by Clausius and Mossotti's relation. A single permittivity is a mean over directions, and the single index and the reflectance follow from the mean electronic permittivity. The principal indices are listed lowest first, and the birefringence is their spread.", "Tensors have x along a and y in the plane of a and b, and a Born tensor is that of the atom at its site's listed position, with a row for each direction of the field. An element's sites are numbered in the structure's order.", "The listed frequencies are harmonic, at Γ and transverse, with each degenerate set given once. Stability away from Γ wasn't calculated.", "The remaining notes are on the crystal's structure and ground state.", "The gap of a halide in r²SCAN is typically 25 to 35% too narrow, by our tests."], "structure": {"cell": {"a": 11.56, "b": 4.328, "c": 7.961, "beta": 119.57}, "sites": [["Ba", "2a", 0, 0, 0], ["Ca", "4i", 0.1757, 0, 0.6037], ["F", "4i", 0.0165, 0, 0.6836], ["F", "4i", 0.2668, 0, 0.3993], ["F", "4i", 0.3519, 0, 0.8931]], "relaxed_in": "r²SCAN", "starting_structure": "a calculated one from the Alexandria database"}, "values": {"static_permittivity": 6.91, "electronic_permittivity": 1.98, "ionic_permittivity": 4.93, "refractive_index": 1.41, "principal_refractive_indices": [1.395, 1.412, 1.417], "birefringence": 0.021, "reflectance_below_the_gap": 0.029, "electronic_polarisability_Å3_per_formula_unit": 10.2, "static_permittivity_tensor": [[5.17, 0, 0.63], [0, 5.94, 0], [0.63, 0, 9.63]], "electronic_permittivity_tensor": [[1.96, 0, 0.02], [0, 1.99, 0], [0.02, 0, 2.0]], "born_charges_e": [{"site": "Ba", "mean": 2.52, "tensor": [[2.16, 0, -0.07], [0, 2.81, 0], [0, 0, 2.59]]}, {"site": "Ca", "mean": 2.25, "tensor": [[2.34, 0, 0.13], [0, 2.15, 0], [0.08, 0, 2.27]]}, {"site": "F1", "mean": -1.18, "tensor": [[-1.43, 0, 0.16], [0, -0.7, 0], [0.18, 0, -1.4]]}, {"site": "F2", "mean": -1.13, "tensor": [[-0.98, 0, 0.07], [0, -1.44, 0], [0.08, 0, -0.96]]}, {"site": "F3", "mean": -1.21, "tensor": [[-1.0, 0, -0.32], [0, -1.41, 0], [-0.34, 0, -1.21]]}], "infrared_active_frequencies_cm-1": [59, 85, 126, 131, 141, 221, 224, 261, 329, 350, 355, 356], "permittivity_that_each_adds": [1.75, 0.12, 0.24, 0.25, 0.48, 0.67, 0.05, 0.08, 0.47, 0.37, 0.28, 0.16], "other_optical_frequencies_cm-1": [72, 103, 142, 156, 217, 237, 265, 278, 303, 376, 386, 406], "highest_polar_longitudinal_frequency_cm-1": 476}, "ground_state": {"method": "r²SCAN", "program": "dft", "energy_above_hull_meV_per_atom": 98, "magnetic_order": "none"}, "notes_on_the_results": {"notes": ["Of the 4.93 that the ions add to the mean permittivity, 1.75 comes from the vibration at 59 cm⁻¹ (kinetic energy 59% F and 31% Ba), 0.67 from that at 221 cm⁻¹ (85% F and 12% Ba) and 0.48 from that at 141 cm⁻¹ (68% F and 30% Ba). The polar vibrations' mean frequency, weighted by what each adds and taken over inverse squares, is 91 cm⁻¹.", "The lowest optical vibration's kinetic energy is 59% F and 31% Ba, and the highest one's 85% F and 15% Ca.", "The structure's symmetry forbids piezoelectricity."]}, "run_times": {"this_property": ["r²SCAN DFPT Γ-point phonons, permittivity and Born charges with their ground state (9 atoms, 60 k-points, further k-points of its own for the field's response): 22 s on 16 vCPUs (Intel Xeon)."]}}